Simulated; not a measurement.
{"formula": "ZrPS", "space_group": "P4/nmm", "property": "band gap", "method": {"name": "HSE06, without phonons or spin–orbit coupling", "program": "dft", "known_error": "In our tests HSE06 closed several narrow gaps, of up to 0.3 eV, and an optical one of 0.75 eV. A zero can also be false where the real crystal has a lower symmetry."}, "notes": ["The calculation keeps the crystal's symmetry, so it could miss a gap that needs orbitals or charges to order, or atoms to pair."], "caution": "The crystal's structure or ground state is in some doubt; see the notes after the results.", "values": {"band_gap_eV": 0.0}, "structure": {"origin_choice": 2, "cell": {"a": 3.616, "c": 7.819}, "sites": [["Zr", "2c", 0.25, 0.25, 0.2564], ["P", "2a", 0.75, 0.25, 0], ["S", "2c", 0.25, 0.25, 0.6257]], "relaxed_in": "r²SCAN", "starting_structure": "a calculated one from the Alexandria database"}, "ground_state": {"method": "r²SCAN", "program": "dft", "energy_above_hull_meV_per_atom": 67, "band_gap_eV": 0.0, "magnetic_order": "none"}, "notes_on_the_results": {"notes": ["The remaining notes are on the crystal's structure and ground state.", "The crystal lies 67 meV per atom above another structure of this formula, one from Alexandria in space group Immm."]}, "run_times": {"this_property": ["HSE06 single point with band energies (6 atoms, 144 k-points, bands at 4 k-points): 24 s on 16 vCPUs (Intel Xeon)."]}}